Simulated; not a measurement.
{"formula": "Cr2P3", "space_group": "C2/m", "property": "magnetic moments under pressure", "method": {"name": "r²SCAN, from cells of slightly less and more volume with the shape and atoms relaxed, at 0 K", "program": "dft", "known_error": "In our tests of r²SCAN on three strongly magnetic metals, the net moment's fall with pressure was within 12% of the measured one in two of them, but three times too small in YFe₂, and in 29 crystals whose d ln m/d ln V was 1 or more, another meta-GGA found no magnetic order in half, and typically differed by a factor of two in the rest."}, "notes": ["r²SCAN can give V, Cr or Mn moments that are too large, or that the real metal lacks, and may then make it far too soft. In one test, on ten metals in which a third or more of the atoms were of those elements and had at least 1 μB, three bulk moduli were 24 to 43% below the measured ones, and the rest within 18%.", "The remaining notes are on the crystal's structure and ground state.", "r²SCAN puts the magnetic metals Cr, Fe and Co too low in energy beside many of their compounds, so one that has been made can seem unstable, most of all where that element is among its competing phases.", "r²SCAN can give a metal moments that are too large, or that the real one lacks, and can choose the wrong order."], "caution": "The crystal's structure or ground state is in some doubt; see the notes after the results.", "values": {"log_moment_slope_with_log_volume": 1.46, "hydrostatic_bulk_modulus_GPa": 95.4}, "structure": {"cell": {"a": 11.786, "b": 3.417, "c": 8.638, "beta": 123.06}, "sites": [["Cr", "4i", 0.1353, 0, 0.3539], ["Cr", "4i", 0.2441, 0, 0.1367], ["P", "4i", 0.1024, 0, 0.8178], ["P", "4i", 0.3799, 0, 0.4652], ["P", "4i", 0.4, 0, 0.8695]], "relaxed_in": "r²SCAN", "starting_structure": "a guess, made by putting other elements into a known structure and scaling its cell"}, "ground_state": {"method": "r²SCAN", "program": "dft", "energy_above_hull_meV_per_atom": 115, "magnetic_order": "antiferromagnetic"}, "notes_on_the_results": {"notes": ["With 2% less and more volume (steps of 0.02 in ln V), and the shape and atoms relaxed, in the same magnetic order, the pressure changes by +1.98 and −1.84 GPa, which is a bulk modulus of 95.4 GPa. Each 1% of volume changes a by 0.33%, b by 0.36% and c by 0.35%, and the angles too.", "The integral of the spin density's size, which is 1.10 μB per atom, changes by −3.01% when squeezed and by +2.81% when stretched, so d ln m/d ln V is 1.46.", "The remaining notes are on the crystal's structure and ground state.", "Started from a learned potential's guess instead, DFT relaxes the crystal into another form, with space group C2/m and 13.35 Å³ per atom, which is 16 meV per atom lower, and which the energy above the hull doesn't count."]}, "run_times": {"this_property": ["r²SCAN relaxation in a fixed cell, 9 runs (20 atoms, 405 k-points, spin-polarised): from 44 s (2 steps) to 3.1 min (5 steps) on 16 vCPUs (Intel Xeon), summing to 16 min."]}}